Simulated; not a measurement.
{"formula": "NiPt2Cu", "space_group": "P4/mmm", "property": "orbital make-up of the electronic states", "method": {"name": "r²SCAN, with Löwdin's projections of the states", "program": "our DFT code", "known_error": "In our tests on 61 crystals, our DFT code and VASP agreed within 0.05 eV on a centre and 1 point on a share nine times in ten, but another choice of orbitals often changes a share by 10 to 60% of itself, and typically moves a centre by 0.1 eV, or by 0.3 for an early metal's d and 0.7 for a metal's p."}, "notes": ["Our DFT code projects the states on free atoms' orbitals, made orthogonal by Löwdin's method, and our own script averages over energy, so counts and shares are approximate.", "A shell's centre is the mean energy of the middle 80% of its filled states, over all its element's atoms, and its marks are the means around their 10% and 90% points. Its count includes its share of the bonds, so a formally empty shell has one too.", "Energies are from the Fermi level, and states are counted down to −12 eV. A shell may have gaps between its marks, so its centre is a mean and needn't be a level. Weight in a distant band can pull a mark far out, and the centre too.", "Densities of states are of both spins, and are converged to about 5%, except beside narrow peaks and in dips. Those at the Fermi level are averaged over about 0.1 eV, so beside a steep edge they take in its tail.", "The rest of the states lies in shells that aren't named, such as most elements' outer s, or in no orbital, as between the atoms. Most metals' empty p shells aren't projected on, so their neighbours' counts and shares take in part of that weight.", "These states are calculated without spin–orbit coupling, which would split Pt 5d.", "The remaining notes are on the crystal's structure and ground state.", "r²SCAN can give a metal moments that are too large, or that the real one lacks, and can choose the wrong order."], "structure": {"cell": {"a": 3.862, "c": 3.566}, "sites": [["Ni", "1a", 0, 0, 0], ["Pt", "2e", 0, 0.5, 0.5], ["Cu", "1c", 0.5, 0.5, 0]], "relaxed_in": "r²SCAN", "starting_structure": "a calculated one from the Alexandria database"}, "values": {"filled_shells": {"Ni 3d": {"electrons_per_atom": 8.7, "centre_eV": -1.86, "lower_mark_eV": -4.2, "upper_mark_eV": -0.5}, "Pt 5d": {"electrons_per_atom": 9.1, "centre_eV": -3.34, "lower_mark_eV": -5.7, "upper_mark_eV": -0.7}, "Cu 3d": {"electrons_per_atom": 9.7, "centre_eV": -2.45, "lower_mark_eV": -4.4, "upper_mark_eV": -0.9}}, "states_at_the_fermi_level_per_eV_per_atom": 0.68, "mean_states_per_eV_per_atom_in_ranges_from_the_fermi_level": {"−1.5 to 0 eV": 1.7, "−0.3 to 0 eV": 0.98, "0 to 0.3 eV": 0.58, "0 to 1.5 eV": 0.47}, "shares_at_the_fermi_level_percent": {"Ni 3d": 39, "Pt 5d": 35, "Cu 3d": 10, "the rest": 17}, "states_at_the_fermi_level_per_eV_per_atom_of_its_element": {"Ni 3d": 1.05, "Pt 5d": 0.47, "Cu 3d": 0.27}}, "ground_state": {"method": "r²SCAN", "program": "our DFT code", "energy_above_hull_meV_per_atom": 24, "magnetic_order": "ferromagnetic"}, "notes_on_the_results": {"notes": ["Within 1.5 eV of the Fermi level the density of states, per eV and atom and averaged over about 0.1 eV, is highest (2.29) at −0.55 eV. Within 1.5 eV of the Fermi level it is lowest (0.20) at the upper end of that range."]}, "run_times": {"this_property": ["Our DFT code, r²SCAN single point with density of states (4 atoms, 810 k-points, 5,202-point k-mesh for the density of states, spin-polarised): 58 s on 4 vCPUs (AMD EPYC)."]}}